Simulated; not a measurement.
{"title": "A matched pair for the selective deposition of Ru: RuO₄, with no inhibitor, on Ru(0001) and on ZnO", "precursor": "RuO₄ [ruthenium tetroxide]", "co-reactant": "H₂ [hydrogen]", "series": ["Selective deposition: each precursor, with no inhibitor, on two surfaces. The first is bare Ru(0001), and the second is hydroxylated wurtzite ZnO(0001), with 5.6 bridging OH per nm²", "Selective deposition: RuO₄ [ruthenium tetroxide], with no inhibitor, on two surfaces. The first is bare Ru(0001), and the second is each member in turn"], "method": "Plane-wave PAW DFT, on periodic slabs. Learned potentials quenched any glass and proposed the poses and paths, and r²SCAN+rVV10 refined the lowest, so it gives the structures, bond lengths and charges. The other functionals' energies are single points on those structures, with hybrids only where the slab has a gap. A lower pose or path may exist, and only a few sorts of first reaction were searched.", "known_errors": "Such calculations failed our test of whether they predict a measured selectivity. A kinetic rule, which we fixed beforehand, turned their energies into a call of growth on one surface, on the other, or with no selectivity. It was right for 22 of 50 published cases (44%), where always saying “no selectivity” is right for 25. Of the 25 selective cases it got 6 and had 3 backwards, and it called 9 of the other 25 selective. Where all the functionals agreed it was right for 19 of 38. On 24 further cases it got 11, as does that same guess. This tests the slabs, the energies and that rule together, and says nothing of any one energy's accuracy. The simpler comparisons of rates that are given here weren't tested themselves, and neither they nor the methods' agreement should be read as a forecast of whether or where a film grows. Each surface is one small, ideal patch, which is taken to stay as it is. A rate is that of the most reactive site that was found, however scarce, so a face with few such sites can seem as reactive as one with many. Steps, grain boundaries, dirt, later reactions, the precursor's decomposition in the gas and the growth of nuclei are left out, so a ratio of first steps' rates isn't a film's selectivity. This method's transition states missed our check against measurements: r²SCAN+rVV10 put 18 of 19, mostly of small molecules on silicon and metals, lower against the gas than experiments do, and was off by 0.38 eV on average (76% of their mean size, or 3.7 decades in a rate at 250 °C), and rev-vdW-DF2 by 0.30 eV (59%). A second check judged r²SCAN+rVV10's mean errors by pass marks that we fixed beforehand. Its measurements are mostly of small molecules, and its desorptions mostly of weakly bound ones, near 200 K. The 55 free-energy barriers to desorption from metals were 22% off, mostly too high, which passes, but is no better than guessing one value for all (rev-vdW-DF2 was 30% off, mostly too low, and misses). Without Au and Ag r²SCAN+rVV10's error is 32%, which would miss. The 31 on bare oxides and graphite were 18% off, which passes (rev-vdW-DF2 was 29% off, and misses). The 20 prefactors of desorption were 1.5 decades off, mostly too high, which only just passes, but is no better than guessing one value for all. The 16 free-energy barriers to a first reaction on metals were 26% off, mostly too low, which misses (rev-vdW-DF2 was 26% off, mostly too low, and misses). The 14 free-energy barriers to a layer's decomposition on metals were 51% off, mostly too high, which misses, and is no better than guessing one value for all (rev-vdW-DF2 was 50% off, and misses). The worst was four times too high, in a perfect layer that left its fragments no free site, and 3 more layers gave no value. The 10 chances that a precursor reacts at a collision were 4.2 decades off, too high in 8, which misses, and is no better than guessing one value for all (rev-vdW-DF2 was 4.0 decades off, too high in 8, and misses). About half of those references are our estimates from the dose that saturates a face, whereas the calculation is for its best site. The 12 chances that H₂ or CH₄ reacts at a collision with a metal were 1.6 decades off, too high in 12, which passes (rev-vdW-DF2 was 1.0 decades off, too high in 10, and passes). The 43 full layers' densities were 27% off, which misses. On metals the outcome was right for 42 of 43 molecules that react on heating, and 18 of 27 that leave whole, which misses. Another 5 of its slowest cases hadn't ended. No rate was checked for a precursor of Mo, Ru or Hf, on a native oxide, or for any precursor on a layer.", "definitions": "Energies are electronic ones, in eV, with no zero-point term. A binding energy, a top and a reaction energy count from the surface and the molecule apart, and are negative where they lie lower. A reaction's top is its highest saddle, or what stands in for one, and its products may lie higher still. Its barrier is that top above the whole molecule's bound state, as it's given. No barrier was searched between that state and the gas or a path's start, so the desorption barrier is taken as the binding's size. A reaction's values are those of the site where its path was followed, and its product may lie lower at another. A table of the fastest reaction's rates takes each method's own fastest at each temperature. A star marks what is bound to the surface, and ·H a molecule or ligand that has taken up a hydrogen.", "rates": {"about": "Rates are by transition-state theory, from each named method's energies on r²SCAN+rVV10's structures, with a value for each temperature. The spread is the range of the methods' logarithms. rev-vdW-DF2 and optB88-vdW are close kin, so their agreement shows little. Gases are ideal, with their translation, rigid rotation, symmetry number and spin. Calculated vibrations are r²SCAN+rVV10's harmonic ones, of the whole molecule and of the surface's light atoms that it engages. A small imaginary one counts as real, and any under 50 cm⁻¹ is raised to that. Every site is taken to cover 0.2 nm², to match the calculated one, to ignore its neighbours and to trap each molecule that strikes it while it's empty. Desorption follows from that by detailed balance. “At once” marks a constant over kT/h, about 10¹³ s⁻¹, where this theory fails and no spread is given. A reaction's rate is how fast an unreacted site is converted for good, if that were its only reaction. A product can fall back until its by-product leaves, or until a further step uses it up, which is assumed to take a second. Only the time that a site spends unreacted is counted, so a rate can exceed that step's. An H atom that splits off an arriving molecule on a metal is assumed not to return. The rate includes the wait for a molecule, so it can't exceed the collisions, and methods that all reach that limit may still differ on the barrier. Tunnelling, other conformers and a weakly bound molecule's free gliding are left out, so the spread isn't the whole error. These are single steps on an ideal face, and not rates of growth.", "celsius": [150, 250, 350], "pressures_Pa": {"precursor": 10, "co-reactant": 100}}, "surfaces": {"Ru(0001)": {"is": "bare Ru(0001)", "work_function_eV": {"r²SCAN+rVV10": 5.15}}, "ZnO": {"is": "hydroxylated wurtzite ZnO(0001), with 5.6 bridging OH per nm²", "note": "The slab is undoped, so the field of the crystal's spontaneous polarisation isn't screened by carriers.", "slab's_band_edges_from_the_vacuum_eV": {"r²SCAN+rVV10": {"highest_filled": -4.23, "lowest_empty": -2.67}, "HSE06-D3(BJ)": {"highest_filled": -4.99, "lowest_empty": -2.13}}}}, "precursor_on_the_clean_surfaces": {"Ru(0001)": {"cell": "1.01 nm², 64 atoms before the gas, 3×3 k-points and 540 eV", "doubts": ["Some of these results are doubtful; see the notes after them."], "whole_molecule": {"held_by": "9 bonds between its O and the face's Ru and 1 bond between its Ru and the face's Ru", "shortest_distances_Å": {"its O to the face's Ru": 2.13, "its Ru to the face's Ru": 2.78}, "its_most_stretched_bond": "Ru–O, by 17%", "bader_charge_of_the_bound_molecule_e": -1.9, "binding_energy_eV": {"r²SCAN+rVV10": -4.76, "rev-vdW-DF2": -4.09, "optB88-vdW": -4.15, "spread": "0.67 eV (14%)"}, "vibrations": "calculated", "desorption": {"log10_prefactor_per_second_at_250_C": 16.8, "log10_rate_constant_per_second": {"r²SCAN+rVV10": [-39.2, -28.5, -21.2], "rev-vdW-DF2": [-31.1, -21.9, -15.7], "optB88-vdW": [-31.9, -22.5, -16.2], "spread": [8.1, 6.6, 5.5]}}}, "fastest_reaction_by_r²SCAN+rVV10_at_250_C": {"equation": "RuO₄ → RuO₃* + O*", "doubts": ["Some of these results are doubtful; see the notes after them."], "sort": "scission of its Ru–O bond", "lengths_at_its_top_Å": {"Ru–O, parting": 2.31}, "bader_charge_of_the_gas's_atoms_at_its_end_e": -2.4, "barrier_eV": "Its top lies below the bound state that is given.", "top_eV": {"r²SCAN+rVV10": -5.26, "rev-vdW-DF2": -4.54, "optB88-vdW": -4.56, "spread": "0.72 eV (14%)"}, "reaction_energy_eV": {"r²SCAN+rVV10": -5.64, "rev-vdW-DF2": -4.83, "optB88-vdW": -4.86, "spread": "0.81 eV (14%)"}, "vibrations": "calculated", "notes_on_the_results": {"doubts": ["One of its bonds parts where no saddle was located, so its saddle is that of another stage.", "Its reaction energy is that of a lower form of the product, to which no way was calculated."]}}, "log10_rate_of_the_fastest_reaction_per_site_per_second": {"r²SCAN+rVV10": [4.3, 4.3, 4.2], "rev-vdW-DF2": [4.3, 4.3, 4.2], "optB88-vdW": [4.3, 4.3, 4.2], "spread": [0.0, 0.0, 0.0]}, "notes_on_the_results": {"doubts": ["The search for poses also met a reacted state (RuO₄ → RuO₂* + O* + O*) at about -6.7 eV in r²SCAN+rVV10, below the bound molecule and every product on the surface that is given. No path to it is given, so the molecule may be held more firmly than these values and rates suggest.", "One of its paths starts from a minimum at about -5.3 eV in r²SCAN+rVV10, which lies below the bound molecule but wasn't counted as whole. A molecule that settles there is held more firmly, and may face higher barriers, than is given."]}}, "ZnO": {"cell": "1.08 nm², 114 atoms before the gas, 1×1 k-points and 540 eV", "doubts": ["Some of these results are doubtful; see the notes after them."], "whole_molecule": {"held_by": "2 bonds between its O and the face's Zn, 1 bond between its Ru and the face's O and 1 hydrogen bond between its O and the face's H", "shortest_distances_Å": {"its O to the face's Zn": 2.06, "its Ru to the face's O": 2.14, "its O to the face's H": 2.05}, "its_most_stretched_bond": "Ru–O, by 4%", "bader_charge_of_the_bound_molecule_e": -0.36, "binding_energy_eV": {"r²SCAN+rVV10": -1.18, "rev-vdW-DF2": -0.93, "optB88-vdW": -1.06, "HSE06-D3(BJ)": -0.98, "spread": "0.25 eV (21%)"}, "vibrations": "calculated", "desorption": {"log10_prefactor_per_second_at_250_C": 17.3, "log10_rate_constant_per_second": {"r²SCAN+rVV10": [4.5, 6.9, 8.6], "rev-vdW-DF2": [7.4, 9.3, 10.6], "optB88-vdW": [5.8, 8.0, 9.5], "HSE06-D3(BJ)": [6.8, 8.8, 10.2], "spread": [2.9, 2.4, 2.0]}}}, "fastest_reaction_by_r²SCAN+rVV10_at_250_C": {"equation": "O–H* + RuO₄ → O–RuO₃(OH)*", "doubts": ["Some of these results are doubtful; see the notes after them."], "sort": "addition of the face's O–H to its oxo ligand", "lengths_at_its_top_Å": {"O–H, parting": 1.21, "H–O, forming": 1.21, "Ru–O, forming": 1.8}, "bader_charge_of_the_gas's_atoms_at_its_end_e": -0.81, "barrier_eV": {"r²SCAN+rVV10": 0.23, "rev-vdW-DF2": 0.38, "optB88-vdW": 0.38, "HSE06-D3(BJ)": 0.51, "spread": "0.28 eV (122%)"}, "top_eV": {"r²SCAN+rVV10": -0.94, "rev-vdW-DF2": -0.55, "optB88-vdW": -0.68, "HSE06-D3(BJ)": -0.47, "spread": "0.47 eV (50%)"}, "reaction_energy_eV": {"r²SCAN+rVV10": -1.16, "rev-vdW-DF2": -0.82, "optB88-vdW": -0.97, "HSE06-D3(BJ)": -0.9, "spread": "0.34 eV (29%)"}, "vibrations": "calculated", "log10_prefactor_per_second_at_250_C": 12.8, "notes_on_the_results": {"doubts": ["By r²SCAN+rVV10 at 250 °C its product mostly falls back, so its rate rests on the assumed further step, and would be higher if that is quicker.", "In its product's settled form a further bond (Ru–O) is 30% longer than in the gas, and so has all but parted.", "Its reaction energy is that of a lower form of the product, to which no way was calculated."]}}, "log10_rate_of_the_fastest_reaction_per_site_per_second": {"r²SCAN+rVV10": [0.0, -2.3, -3.9], "rev-vdW-DF2": [-3.9, -5.5, -6.6], "optB88-vdW": [-2.1, -4.1, -5.4], "HSE06-D3(BJ)": [-3.0, -4.8, -6.0], "spread": [3.9, 3.2, 2.7]}, "notes_on_the_results": {"doubts": ["The face has rearranged under the bound molecule, in that 4 of its Zn–O bonds parted. The binding includes that, and no barrier to it was searched for."]}}}, "co_reactant_on_the_clean_surface": {"Ru(0001)": {"cell": "1.01 nm², 64 atoms before the gas, 3×3 k-points and 510 eV", "doubts": ["Some of these results are doubtful; see the notes after them."], "whole_molecule": {"held_by": "2 bonds between its H and the face's Ru", "shortest_distances_Å": {"its H to the face's Ru": 1.7}, "its_most_stretched_bond": "H–H, by 28%", "bader_charge_of_the_bound_molecule_e": -0.07, "binding_energy_eV": {"r²SCAN+rVV10": -0.68, "rev-vdW-DF2": -0.51, "optB88-vdW": -0.43, "spread": "0.25 eV (37%)"}, "vibrations": "calculated", "desorption": {"log10_prefactor_per_second_at_250_C": 14.7, "log10_rate_constant_per_second": {"r²SCAN+rVV10": [7.1, 8.5, 9.5], "rev-vdW-DF2": [9.1, 10.2, 10.9], "optB88-vdW": [10.1, 11.0, 11.6], "spread": [3.0, 2.5, 2.1]}}}, "fastest_reaction_by_r²SCAN+rVV10_at_250_C": {"equation": "H₂ → H* + H*", "doubts": ["Some of these results are doubtful; see the notes after them."], "sort": "scission of its H–H bond", "lengths_at_its_top_Å": {"H–H, parting": 1.17}, "bader_charge_of_the_gas's_atoms_at_its_end_e": -0.56, "barrier_eV": {"r²SCAN+rVV10": 0.02, "rev-vdW-DF2": 0.03, "optB88-vdW": 0.04, "spread": "0.02 eV"}, "top_eV": {"r²SCAN+rVV10": -0.66, "rev-vdW-DF2": -0.48, "optB88-vdW": -0.38, "spread": "0.28 eV (42%)"}, "reaction_energy_eV": {"r²SCAN+rVV10": -1.38, "rev-vdW-DF2": -1.17, "optB88-vdW": -1.04, "spread": "0.34 eV (25%)"}, "vibrations": "calculated", "notes_on_the_results": {"doubts": ["By r²SCAN+rVV10 at 250 °C its H could return within a second, so its rate holds only if that H is carried off."]}}, "log10_rate_of_the_fastest_reaction_per_site_per_second": {"r²SCAN+rVV10": [6.3, 6.2, 6.2], "rev-vdW-DF2": [6.3, 6.2, 6.2], "optB88-vdW": [6.3, 6.2, 6.2], "spread": [0.0, 0.0, 0.0]}, "notes_on_the_results": {"doubts": ["The bound molecule has a bond far longer than in the gas (H–H, by 28%), so it's only loosely called whole."]}}}, "comparison": {"about": "These are calculated steps on ideal slabs, and no forecast of whether or where a film grows, even where the methods agree. A rule that we built on such steps called 22 of 50 published cases of selective deposition rightly (44%), where always saying “no selectivity” gets 25. What follows comes from the same states as the rates above. The precursor's uptake is how often an empty site gains it for at least a second. Where the bound molecule stays that long, every collision is assumed to count, less any that a calculated saddle before that state turns back. Otherwise it's the collisions times the chance of its likeliest reaction that leaves its central atom there. It has a range where a product can fall back or carry that atom off, or where the whole molecule, if it ignored its neighbours, would fill most sites but leaves within a second, as the further step that uses that state up takes a second or no time. Where r²SCAN+rVV10 has a by-product leave within that second, its calculated exit is the further step, and gives no range.", "log10_of_the_precursor's_uptake_on_Ru(0001)_over_that_on_ZnO": {"r²SCAN+rVV10": ["0.0 to 4.1", "0.0 to 6.5", "0.0 to 8.1"], "rev-vdW-DF2": ["0.0 to 8.2", "0.1 to 9.8", "0.4 to 10.9"], "optB88-vdW": ["0.0 to 6.4", "0.0 to 8.4", "0.0 to 9.7"], "spread": [4.1, 3.3, 2.8]}, "at_250_C": "By r²SCAN+rVV10, on Ru(0001) the precursor binds by 4.8 eV and stays, and is assumed to be taken up at every collision, which is an upper limit, as any barrier on its way in is left out. On ZnO the precursor is taken up by reacting (O–H* + RuO₄ → O–RuO₃(OH)*), at about 10^-2 s⁻¹, or at about 10^4 s⁻¹ if that product, which can fall back, is used up at once. On ZnO that reaction may have an easier way than the one that is given, so the rate may be too low. Its calculated uptake is left undecided between the two by all 3 methods."}}